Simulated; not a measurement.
{"material": "amorphous Ga₀.₅Si₀.₅O₁.₅N₀.₁₇ on Si", "family": "amorphous insulators on silicon, germanium and other cubic channels", "design": {"channel": "Si", "host": "Si", "guest": "Ga", "share": 0.5, "nitrogen": 0.1}, "what": "one periodic stack of amorphous Ga₀.₅Si₀.₅O₁.₅N₀.₁₇ and Si(001), with two interfaces", "formula": "Ga25N9O90Si113", "method": "A stack is periodic, with two abrupt interfaces on Si(001), and has no native oxide, interlayer, hydrogen or fixed charge. The insulator has just enough extra anions to take the electrons of the faces' cut bonds. The insulator was melted and quenched between the faces by the learned potential PET-MAD, with every mass set to 25 u, under restraints that keep the channel whole, its back bonds free of anions, the anions apart and the film unpolarised. Then r²SCAN relaxed it for up to about eight steps at one k-point, with the channel's inner planes held, and lined up the two sides by the potentials at their atoms. The insulator's edges are medians over 6 cells of the glass alone, which PET-MAD quenched and r²SCAN relaxed. They are from PBE0 with 1/ε∞ of exact exchange, in one snapshot of PET-MAD's zero-point and 300 K vibrations. The channel's edges are HSE06's at r²SCAN's lattice, with the valence edge raised as spin–orbit coupling raises r²SCAN's. The code is our DFT code, but for the channel's lattice and spin–orbit shift and the glass's ε∞, which are VASP's.", "check_against_measurements": {"summary": "This method failed its check, against internal photoemission from one group on 12 channels and photoemission from seven groups on silicon. Between channels, a change in the insulator's conduction edge over the channel's valence edge was 0.68 eV off (root mean square), where 0.5 was allowed and predicting no change gives 0.70. A change of insulator was 0.69 eV off for electrons, against 0.64, and 0.87 for holes, against 0.92. Without silica, both were about twice as far off as predicting no change. Against internal photoemission, the conduction edges of insulators other than silica lay 0.5 eV too low on silicon, on average, and 0.5 eV too high on germanium. Barriers for holes were 0.7 eV too high on average, and Al₂O₃'s and HfO₂'s on silicon 0.9 to 2.3 eV too high. Nine of the alloy channels weren't compared, SiGe among them. The channel's gap, which the barrier for electrons subtracts, is unchecked, as are the density, the permittivity and the bonds.", "properties": {}}, "caveats": ["The potential feels no long-range field, and it sets where the ions near the interface end up, and so the interface's dipole. Melting eight pairs again in r²SCAN moved their mean barriers by up to 0.7 eV, and the standard errors leave that out.", "A stack has a gap if r²SCAN gives it over 0.3 eV at its one k-point. The others are averaged in, and the mean is unsound if they are the majority.", "By our own rule, a cell is partly crystallised if its cations' strongest Bragg peak is over half a perfect crystal's. Glassy ones have 0.15 to 0.4 of it, and some lie between.", "The hybrid's gaps of these glasses can miss those of real films by about 2 eV either way. Silica's is 9.9 eV against a measured 8.9 (Afanas'ev and Stesmans, 2000)."], "against_photoemission": "This very pair wasn't compared. In the check's Si₀.₆Hf₀.₄O₂ on Si, the insulator's conduction edge over the channel's valence edge is 0.28 eV above one group's measured value, and the barrier for holes is 1.22 eV above one group's measured value. In the check's SiO₂ on Si, the insulator's conduction edge over the channel's valence edge is 0.11 eV below the median of 3 series of measurements (whose values span 0.2 eV), and the barrier for holes is 1.13 eV above the median of 5 series of measurements (whose values span 0.5 eV). Nitrogen moves the valence edge, and this design may miss by another amount.", "this_stack": {"electron_barrier_ev": 0.837, "hole_barrier_ev": 4.404, "r2scan_gap_at_one_k_point_ev": 0.096}, "mean_of_all_stacks": {"electron_barrier_ev": 0.881, "hole_barrier_ev": 4.36, "percent_with_a_gap": 60.0}, "partly_crystallised": false, "strongest_bragg_peak_of_the_cations": 0.228, "mean_atom_of_the_channel_faces": {"bonds_to_insulator_anions": 2.062, "bonds_to_insulator_cations": 0.0, "bonds_along_the_face": 0.0, "share_with_under_four_bonds": 0.0}, "largest_force_left_ev_angstrom": 0.054, "quench_ps": 13.8, "structure_from_learned_potential": {"lattice_angstrom": [[10.88, 0.0, 0.0], [0.0, 10.88, 0.0], [0.0, 0.0, 33.032]], "sites_fractional": [["Si", 0.0314, 0.0112, 0.4136], ["Si", 0.2197, 0.2321, 0.411], ["Si", 0.9957, 0.505, 0.403], ["Si", 0.2223, 0.6732, 0.4241], ["Si", 0.4969, 0.0175, 0.4158], ["Si", 0.7921, 0.3051, 0.4162], ["Si", 0.5304, 0.4973, 0.4069], ["Si", 0.711, 0.7246, 0.4152], ["Si", 0.1219, 0.3725, 0.3669], ["Si", 0.3686, 0.1249, 0.3711], ["Si", 0.1358, 0.8601, 0.3742], ["Si", 0.3739, 0.616, 0.3732], ["Si", 0.6456, 0.3721, 0.3661], ["Si", 0.8766, 0.128, 0.3781], ["Si", 0.6152, 0.8792, 0.3746], ["Si", 0.865, 0.638, 0.3698], ["Si", 0.9938, 0.2437, 0.3296], ["Si", 0.2464, 0.9949, 0.3303], ["Si", 0.0011, 0.756, 0.3303], ["Si", 0.2517, 0.4985, 0.3288], ["Si", 0.5008, 0.2489, 0.3305], ["Si", 0.7497, 0.0018, 0.3336], ["Si", 0.4957, 0.7508, 0.3315], ["Si", 0.7554, 0.5066, 0.3268], ["Si", 0.125, 0.125, 0.2882], ["Si", 0.375, 0.375, 0.2882], ["Si", 0.125, 0.625, 0.2882], ["Si", 0.375, 0.875, 0.2882], ["Si", 0.625, 0.125, 0.2882], ["Si", 0.875, 0.375, 0.2882], ["Si", 0.625, 0.625, 0.2882], ["Si", 0.875, 0.875, 0.2882], ["Si", 0.0, 0.0, 0.247], ["Si", 0.25, 0.25, 0.247], ["Si", 0.0, 0.5, 0.247], ["Si", 0.25, 0.75, 0.247], ["Si", 0.5, 0.0, 0.247], ["Si", 0.75, 0.25, 0.247], ["Si", 0.5, 0.5, 0.247], ["Si", 0.75, 0.75, 0.247], ["Si", 0.125, 0.375, 0.2059], ["Si", 0.375, 0.125, 0.2059], ["Si", 0.125, 0.875, 0.2059], ["Si", 0.375, 0.625, 0.2059], ["Si", 0.625, 0.375, 0.2059], ["Si", 0.875, 0.125, 0.2059], ["Si", 0.625, 0.875, 0.2059], ["Si", 0.875, 0.625, 0.2059], ["Si", 0.0, 0.25, 0.1647], ["Si", 0.25, 0.0, 0.1647], ["Si", 0.0, 0.75, 0.1647], ["Si", 0.25, 0.5, 0.1647], ["Si", 0.5, 0.25, 0.1647], ["Si", 0.75, 0.0, 0.1647], ["Si", 0.5, 0.75, 0.1647], ["Si", 0.75, 0.5, 0.1647], ["Si", 0.125, 0.125, 0.1235], ["Si", 0.375, 0.375, 0.1235], ["Si", 0.125, 0.625, 0.1235], ["Si", 0.375, 0.875, 0.1235], ["Si", 0.625, 0.125, 0.1235], ["Si", 0.875, 0.375, 0.1235], ["Si", 0.625, 0.625, 0.1235], ["Si", 0.875, 0.875, 0.1235], ["Si", 0.0003, 0.9978, 0.081], ["Si", 0.2545, 0.2483, 0.0829], ["Si", 0.0, 0.4981, 0.0829], ["Si", 0.2516, 0.7515, 0.0807], ["Si", 0.5012, 0.9975, 0.0815], ["Si", 0.75, 0.2532, 0.0829], ["Si", 0.4955, 0.5018, 0.0818], ["Si", 0.7538, 0.7507, 0.0814], ["Si", 0.1306, 0.376, 0.0437], ["Si", 0.3741, 0.1212, 0.0408], ["Si", 0.1269, 0.8745, 0.0381], ["Si", 0.3776, 0.6288, 0.0381], ["Si", 0.6205, 0.3743, 0.0421], ["Si", 0.8797, 0.134, 0.042], ["Si", 0.6349, 0.882, 0.0398], ["Si", 0.8777, 0.6203, 0.0408], ["Si", 0.0331, 0.2324, 0.0012], ["Si", 0.2365, 0.0187, 0.9963], ["Si", 0.0177, 0.7263, 0.9985], ["Si", 0.2248, 0.5185, 0.9999], ["Si", 0.5124, 0.2333, 0.0003], ["Si", 0.7332, 0.0404, 0.9998], ["Si", 0.5369, 0.7319, 0.9999], ["Si", 0.7331, 0.5097, 0.001], ["O", 0.4518, 0.2859, 0.9593], ["O", 0.3295, 0.3334, 0.8916], ["O", 0.4953, 0.9227, 0.8196], ["Ga", 0.6506, 0.2294, 0.7445], ["Ga", 0.1924, 0.4844, 0.7383], ["N", 0.4875, 0.3947, 0.4453], ["Ga", 0.4311, 0.6381, 0.8237], ["Ga", 0.3032, 0.9101, 0.6424], ["N", 0.5315, 0.6975, 0.8693], ["Ga", 0.7731, 0.7126, 0.5086], ["O", 0.2824, 0.9794, 0.6951], ["Si", 0.572, 0.2614, 0.4618], ["O", 0.2389, 0.0295, 0.607], ["O", 0.9849, 0.4545, 0.6351], ["Ga", 0.3934, 0.1137, 0.701], ["Si", 0.5178, 0.7595, 0.555], ["O", 0.9898, 0.9466, 0.4565], ["O", 0.7869, 0.6567, 0.8658], ["Si", 0.3457, 0.8616, 0.4829], ["O", 0.7492, 0.7742, 0.4599], ["O", 0.2539, 0.3071, 0.454], ["O", 0.2854, 0.7142, 0.9143], ["N", 0.4971, 0.1735, 0.739], ["Ga", 0.5822, 0.8646, 0.8625], ["O", 0.4445, 0.6496, 0.5794], ["Si", 0.5739, 0.9341, 0.6186], ["O", 0.1006, 0.9125, 0.9111], ["O", 0.8809, 0.9097, 0.8887], ["Ga", 0.9632, 0.2083, 0.553], ["Si", 0.0577, 0.2907, 0.8052], ["Si", 0.9217, 0.5992, 0.8639], ["O", 0.8083, 0.016, 0.9596], ["O", 0.8073, 0.2483, 0.5348], ["O", 0.6392, 0.6236, 0.9937], ["Ga", 0.3953, 0.2979, 0.7601], ["Si", 0.9355, 0.6245, 0.769], ["O", 0.0891, 0.1537, 0.7855], ["O", 0.6179, 0.609, 0.4254], ["Si", 0.7412, 0.3527, 0.5602], ["O", 0.8047, 0.5574, 0.7587], ["O", 0.6599, 0.0546, 0.6125], ["O", 0.6376, 0.9964, 0.8869], ["Si", 0.1151, 0.2016, 0.7393], ["O", 0.9021, 0.1402, 0.6007], ["Si", 0.7623, 0.7577, 0.6012], ["Ga", 0.036, 0.7908, 0.6171], ["O", 0.2707, 0.226, 0.5637], ["O", 0.2677, 0.441, 0.9607], ["O", 0.2579, 0.9627, 0.5084], ["N", 0.3592, 0.452, 0.7356], ["N", 0.4275, 0.76, 0.5118], ["O", 0.453, 0.3468, 0.5873], ["O", 0.1634, 0.5197, 0.6798], ["Si", 0.6574, 0.5261, 0.7616], ["O", 0.4005, 0.5971, 0.6668], ["O", 0.9098, 0.7669, 0.7538], ["O", 0.5444, 0.4, 0.6771], ["Ga", 0.2753, 0.1985, 0.6195], ["Si", 0.3507, 0.8957, 0.8165], ["O", 0.0849, 0.9233, 0.7365], ["Ga", 0.8764, 0.355, 0.9289], ["Si", 0.9059, 0.5367, 0.6044], ["Ga", 0.5318, 0.3091, 0.6333], ["O", 0.1492, 0.3512, 0.8375], ["O", 0.3396, 0.5058, 0.8353], ["Ga", 0.7856, 0.041, 0.9054], ["O", 0.8242, 0.219, 0.8962], ["Ga", 0.808, 0.3325, 0.8525], ["O", 0.0065, 0.7742, 0.6778], ["O", 0.9039, 0.4051, 0.4263], ["O", 0.8055, 0.6294, 0.6236], ["O", 0.7755, 0.4465, 0.9598], ["O", 0.0103, 0.6324, 0.5849], ["Ga", 0.2236, 0.0699, 0.5514], ["Si", 0.8682, 0.1112, 0.7077], ["O", 0.6965, 0.2846, 0.6063], ["O", 0.3611, 0.2724, 0.8127], ["O", 0.5002, 0.779, 0.9561], ["O", 0.1275, 0.1231, 0.4272], ["N", 0.6807, 0.7369, 0.5548], ["N", 0.211, 0.7612, 0.6321], ["Si", 0.4879, 0.3618, 0.5402], ["O", 0.0893, 0.6005, 0.4279], ["Ga", 0.1076, 0.0492, 0.8665], ["Ga", 0.0744, 0.9365, 0.5019], ["O", 0.2239, 0.4859, 0.6039], ["O", 0.9658, 0.5965, 0.8163], ["Si", 0.9635, 0.8552, 0.719], ["O", 0.592, 0.591, 0.8012], ["Ga", 0.4427, 0.6681, 0.9178], ["O", 0.2934, 0.9599, 0.775], ["O", 0.2568, 0.7578, 0.7242], ["O", 0.4757, 0.5062, 0.9273], ["Si", 0.1327, 0.4323, 0.6406], ["Si", 0.2323, 0.8996, 0.7356], ["Ga", 0.2656, 0.875, 0.912], ["O", 0.924, 0.6438, 0.5098], ["O", 0.2549, 0.2012, 0.725], ["N", 0.5653, 0.1346, 0.4361], ["O", 0.8868, 0.8418, 0.5985], ["O", 0.3241, 0.7518, 0.808], ["O", 0.0083, 0.6936, 0.8886], ["O", 0.6648, 0.4063, 0.8588], ["O", 0.6243, 0.4267, 0.542], ["O", 0.9965, 0.3017, 0.9606], ["O", 0.1189, 0.619, 0.9877], ["Si", 0.7711, 0.1521, 0.6211], ["Si", 0.9797, 0.8245, 0.9111], ["O", 0.3035, 0.973, 0.9562], ["O", 0.4231, 0.9287, 0.4488], ["Si", 0.0447, 0.6674, 0.5361], ["O", 0.4664, 0.9441, 0.6515], ["O", 0.9538, 0.7836, 0.9586], ["O", 0.7967, 0.1564, 0.7472], ["O", 0.0771, 0.8122, 0.5395], ["Ga", 0.3294, 0.617, 0.5127], ["O", 0.5772, 0.5793, 0.7238], ["O", 0.163, 0.2905, 0.6461], ["O", 0.6439, 0.3794, 0.7665], ["O", 0.237, 0.7757, 0.4622], ["O", 0.8712, 0.9616, 0.704], ["O", 0.8367, 0.4592, 0.5712], ["O", 0.0529, 0.3487, 0.5512], ["O", 0.4166, 0.1871, 0.6491], ["O", 0.3004, 0.5581, 0.4569], ["O", 0.0611, 0.0768, 0.5344], ["O", 0.9172, 0.4555, 0.8827], ["Ga", 0.2098, 0.3941, 0.5512], ["O", 0.62, 0.1344, 0.9892], ["O", 0.0942, 0.3494, 0.7566], ["O", 0.2801, 0.9442, 0.8583], ["O", 0.7158, 0.3078, 0.4589], ["O", 0.0632, 0.5934, 0.7445], ["O", 0.1675, 0.5866, 0.5286], ["Ga", 0.1593, 0.6912, 0.6862], ["Ga", 0.6493, 0.5703, 0.8572], ["Si", 0.3479, 0.4163, 0.4659], ["O", 0.0096, 0.1628, 0.7075], ["Si", 0.4648, 0.5084, 0.7002], ["O", 0.131, 0.1246, 0.9892], ["O", 0.6633, 0.8207, 0.6309], ["O", 0.5024, 0.895, 0.5765], ["O", 0.915, 0.3031, 0.8128], ["Ga", 0.329, 0.6249, 0.6185], ["N", 0.3597, 0.4377, 0.5194], ["Si", 0.3012, 0.3673, 0.8443], ["O", 0.5155, 0.2481, 0.509], ["O", 0.7875, 0.164, 0.6696], ["Si", 0.3834, 0.3935, 0.9329]]}, "structure_after_r2scan": {"lattice_angstrom": [[10.88, 0.0, 0.0], [0.0, 10.88, 0.0], [0.0, 0.0, 33.032]], "sites_fractional": [["Si", 0.0304, 0.0103, 0.4133], ["Si", 0.2186, 0.2294, 0.4107], ["Si", 0.9956, 0.4993, 0.403], ["Si", 0.2296, 0.6499, 0.4278], ["Si", 0.4958, 0.0145, 0.4154], ["Si", 0.7907, 0.3025, 0.4165], ["Si", 0.531, 0.4933, 0.4081], ["Si", 0.7125, 0.72, 0.4152], ["Si", 0.1215, 0.3688, 0.3668], ["Si", 0.3688, 0.1246, 0.3715], ["Si", 0.1304, 0.8698, 0.3703], ["Si", 0.3717, 0.6118, 0.3731], ["Si", 0.6436, 0.3692, 0.366], ["Si", 0.8738, 0.1258, 0.3778], ["Si", 0.6156, 0.8756, 0.3757], ["Si", 0.8658, 0.6349, 0.3704], ["Si", 0.9926, 0.2414, 0.3297], ["Si", 0.2486, 0.9982, 0.3295], ["Si", 1.0, 0.7529, 0.3302], ["Si", 0.2496, 0.496, 0.3288], ["Si", 0.4995, 0.2473, 0.3303], ["Si", 0.7482, 0.9986, 0.3336], ["Si", 0.4956, 0.7496, 0.3322], ["Si", 0.7547, 0.505, 0.3273], ["Si", 0.125, 0.125, 0.2882], ["Si", 0.375, 0.375, 0.2882], ["Si", 0.125, 0.625, 0.2882], ["Si", 0.375, 0.875, 0.2882], ["Si", 0.625, 0.125, 0.2882], ["Si", 0.875, 0.375, 0.2882], ["Si", 0.625, 0.625, 0.2882], ["Si", 0.875, 0.875, 0.2882], ["Si", 0.0, 0.0, 0.247], ["Si", 0.25, 0.25, 0.247], ["Si", 0.0, 0.5, 0.247], ["Si", 0.25, 0.75, 0.247], ["Si", 0.5, 0.0, 0.247], ["Si", 0.75, 0.25, 0.247], ["Si", 0.5, 0.5, 0.247], ["Si", 0.75, 0.75, 0.247], ["Si", 0.125, 0.375, 0.2059], ["Si", 0.375, 0.125, 0.2059], ["Si", 0.125, 0.875, 0.2059], ["Si", 0.375, 0.625, 0.2059], ["Si", 0.625, 0.375, 0.2059], ["Si", 0.875, 0.125, 0.2059], ["Si", 0.625, 0.875, 0.2059], ["Si", 0.875, 0.625, 0.2059], ["Si", 0.0, 0.25, 0.1647], ["Si", 0.25, 0.0, 0.1647], ["Si", 0.0, 0.75, 0.1647], ["Si", 0.25, 0.5, 0.1647], ["Si", 0.5, 0.25, 0.1647], ["Si", 0.75, 0.0, 0.1647], ["Si", 0.5, 0.75, 0.1647], ["Si", 0.75, 0.5, 0.1647], ["Si", 0.125, 0.125, 0.1235], ["Si", 0.375, 0.375, 0.1235], ["Si", 0.125, 0.625, 0.1235], ["Si", 0.375, 0.875, 0.1235], ["Si", 0.625, 0.125, 0.1235], ["Si", 0.875, 0.375, 0.1235], ["Si", 0.625, 0.625, 0.1235], ["Si", 0.875, 0.875, 0.1235], ["Si", 0.0003, 0.9979, 0.0811], ["Si", 0.2549, 0.2479, 0.0829], ["Si", 0.0006, 0.4975, 0.0829], ["Si", 0.2516, 0.7512, 0.0809], ["Si", 0.5016, 0.9973, 0.0816], ["Si", 0.7509, 0.2524, 0.0827], ["Si", 0.4969, 0.5005, 0.082], ["Si", 0.7539, 0.7505, 0.0815], ["Si", 0.1311, 0.3756, 0.0434], ["Si", 0.375, 0.1215, 0.0405], ["Si", 0.1262, 0.8738, 0.0382], ["Si", 0.3785, 0.6284, 0.0389], ["Si", 0.6216, 0.3741, 0.0419], ["Si", 0.88, 0.1338, 0.0414], ["Si", 0.6346, 0.8816, 0.0397], ["Si", 0.8776, 0.6202, 0.0407], ["Si", 0.0347, 0.2318, 0.0012], ["Si", 0.2362, 0.0176, 0.9972], ["Si", 0.0188, 0.7249, 0.999], ["Si", 0.2266, 0.52, 0.0008], ["Si", 0.5135, 0.2339, 0.0005], ["Si", 0.7323, 0.0401, 0.0001], ["Si", 0.5364, 0.7308, 0.0008], ["Si", 0.733, 0.5107, 0.0012], ["O", 0.4533, 0.2877, 0.9592], ["O", 0.327, 0.3366, 0.892], ["O", 0.4866, 0.9223, 0.8187], ["Ga", 0.6436, 0.2199, 0.7458], ["Ga", 0.1914, 0.473, 0.7378], ["N", 0.4884, 0.3901, 0.4465], ["Ga", 0.419, 0.6449, 0.827], ["Ga", 0.2914, 0.8971, 0.645], ["N", 0.5323, 0.7008, 0.8686], ["Ga", 0.7685, 0.6972, 0.5082], ["O", 0.2753, 0.9746, 0.696], ["Si", 0.5734, 0.2541, 0.4614], ["O", 0.235, 0.0156, 0.6073], ["O", 0.9819, 0.4439, 0.6357], ["Ga", 0.3749, 0.1185, 0.7052], ["Si", 0.5122, 0.7516, 0.5528], ["O", 0.988, 0.9418, 0.4552], ["O", 0.7873, 0.6557, 0.858], ["Si", 0.3429, 0.8524, 0.481], ["O", 0.7515, 0.7672, 0.4604], ["O", 0.2535, 0.302, 0.454], ["O", 0.2908, 0.7151, 0.9088], ["N", 0.4877, 0.1772, 0.74], ["Ga", 0.5799, 0.8681, 0.8607], ["O", 0.4206, 0.6448, 0.5755], ["Si", 0.5654, 0.9182, 0.6186], ["O", 0.0981, 0.9089, 0.9103], ["O", 0.8772, 0.9065, 0.8889], ["Ga", 0.9573, 0.1927, 0.554], ["Si", 0.0535, 0.2854, 0.8061], ["Si", 0.921, 0.5969, 0.8617], ["O", 0.8042, 0.0128, 0.9591], ["O", 0.8013, 0.2335, 0.5358], ["O", 0.6374, 0.6225, 0.9921], ["Ga", 0.4242, 0.3228, 0.7647], ["Si", 0.9293, 0.6151, 0.7681], ["O", 0.0828, 0.1502, 0.7847], ["O", 0.6183, 0.6046, 0.426], ["Si", 0.7363, 0.3379, 0.5615], ["O", 0.7979, 0.5439, 0.7596], ["O", 0.651, 0.0404, 0.6146], ["O", 0.641, 0.003, 0.8812], ["Si", 0.104, 0.2008, 0.7388], ["O", 0.8936, 0.1249, 0.6017], ["Si", 0.7542, 0.7418, 0.6005], ["Ga", 0.0257, 0.7783, 0.6179], ["O", 0.2665, 0.2081, 0.5624], ["O", 0.2722, 0.4469, 0.9609], ["O", 0.2517, 0.9471, 0.5084], ["N", 0.3597, 0.4556, 0.7343], ["N", 0.4269, 0.7495, 0.5088], ["O", 0.4476, 0.322, 0.5876], ["O", 0.1645, 0.5064, 0.6789], ["Si", 0.6472, 0.5264, 0.7613], ["O", 0.4025, 0.5989, 0.6642], ["O", 0.8992, 0.757, 0.7535], ["O", 0.5382, 0.3986, 0.675], ["Ga", 0.2761, 0.1839, 0.6186], ["Si", 0.3411, 0.8992, 0.817], ["O", 0.0752, 0.9149, 0.7363], ["Ga", 0.8775, 0.3548, 0.9304], ["Si", 0.9016, 0.5236, 0.6048], ["Ga", 0.5254, 0.2949, 0.6349], ["O", 0.149, 0.345, 0.8369], ["O", 0.3294, 0.5085, 0.8336], ["Ga", 0.7838, 0.0401, 0.9055], ["O", 0.8202, 0.2209, 0.8975], ["Ga", 0.8062, 0.3328, 0.8543], ["O", 0.9911, 0.7683, 0.678], ["O", 0.9031, 0.4012, 0.4265], ["O", 0.7995, 0.615, 0.6233], ["O", 0.776, 0.4499, 0.9593], ["O", 0.0049, 0.6198, 0.5849], ["Ga", 0.2166, 0.0516, 0.5519], ["Si", 0.8583, 0.1064, 0.7089], ["O", 0.6904, 0.2702, 0.6069], ["O", 0.3674, 0.2795, 0.8134], ["O", 0.4966, 0.7794, 0.957], ["O", 0.1266, 0.1205, 0.427], ["N", 0.6725, 0.7187, 0.5542], ["N", 0.1957, 0.7502, 0.6339], ["Si", 0.484, 0.344, 0.541], ["O", 0.091, 0.5914, 0.4288], ["Ga", 0.1052, 0.0505, 0.8698], ["Ga", 0.0687, 0.9237, 0.5011], ["O", 0.2195, 0.4754, 0.6031], ["O", 0.9719, 0.5872, 0.8141], ["Si", 0.9519, 0.8491, 0.7196], ["O", 0.5799, 0.593, 0.7993], ["Ga", 0.4466, 0.6691, 0.9184], ["O", 0.2838, 0.9595, 0.7745], ["O", 0.2477, 0.7531, 0.7229], ["O", 0.4785, 0.5058, 0.9243], ["Si", 0.1298, 0.4197, 0.6399], ["Si", 0.2236, 0.8937, 0.736], ["Ga", 0.264, 0.8742, 0.9125], ["O", 0.9177, 0.6246, 0.5105], ["O", 0.2358, 0.2037, 0.7197], ["N", 0.5729, 0.1278, 0.4355], ["O", 0.8784, 0.8262, 0.5972], ["O", 0.3122, 0.7555, 0.8087], ["O", 0.0043, 0.6924, 0.8868], ["O", 0.6624, 0.4081, 0.8527], ["O", 0.6184, 0.4121, 0.5441], ["O", 0.0012, 0.3002, 0.9598], ["O", 0.1219, 0.6203, 0.9871], ["Si", 0.7627, 0.1377, 0.6221], ["Si", 0.9766, 0.8213, 0.9111], ["O", 0.3001, 0.9717, 0.9561], ["O", 0.4186, 0.9298, 0.449], ["Si", 0.0391, 0.6536, 0.5359], ["O", 0.4558, 0.9206, 0.6501], ["O", 0.9543, 0.7786, 0.9582], ["O", 0.7905, 0.1547, 0.7487], ["O", 0.0673, 0.7992, 0.5381], ["Ga", 0.3313, 0.6061, 0.5195], ["O", 0.5788, 0.5784, 0.7209], ["O", 0.1582, 0.2771, 0.6421], ["O", 0.6147, 0.3778, 0.7643], ["O", 0.2349, 0.7697, 0.4589], ["O", 0.8596, 0.9569, 0.7061], ["O", 0.8334, 0.4433, 0.572], ["O", 0.049, 0.3324, 0.5514], ["O", 0.4119, 0.1741, 0.6512], ["O", 0.3017, 0.5496, 0.46], ["O", 0.0541, 0.0608, 0.5351], ["O", 0.913, 0.4564, 0.8824], ["Ga", 0.2062, 0.3755, 0.5514], ["O", 0.6203, 0.135, 0.9884], ["O", 0.0858, 0.3479, 0.757], ["O", 0.2735, 0.9511, 0.8584], ["O", 0.7162, 0.3053, 0.4597], ["O", 0.0552, 0.5872, 0.74], ["O", 0.1643, 0.5768, 0.5285], ["Ga", 0.1379, 0.6775, 0.6902], ["Ga", 0.6459, 0.5723, 0.8547], ["Si", 0.3489, 0.4074, 0.4674], ["O", 0.9968, 0.1612, 0.7074], ["Si", 0.4633, 0.5102, 0.6981], ["O", 0.1308, 0.1227, 0.9888], ["O", 0.6551, 0.8045, 0.63], ["O", 0.5015, 0.8859, 0.5745], ["O", 0.9112, 0.2998, 0.8136], ["Ga", 0.3141, 0.6194, 0.6193], ["N", 0.3572, 0.4242, 0.521], ["Si", 0.2991, 0.3693, 0.845], ["O", 0.5132, 0.2364, 0.5082], ["O", 0.7762, 0.1552, 0.6706], ["Si", 0.3852, 0.3954, 0.9331]]}, "definitions": "The barrier for holes is the channel's valence edge less the insulator's, and that for electrons is the insulator's conduction edge less the channel's. By our own rule, the glass's valence edge passes over one filled level for every 20 anions, which in oxides usually puts it 0.2 to 0.7 eV under the highest, and with nitrogen can put it further. Its conduction edge passes over up to as many empty levels that are spread over fewer than ten atoms.", "run_times": ["r²SCAN and HSE06 on the channel's crystal in our DFT code (8 atoms): 26 s on 16 vCPUs (Intel Xeon).", "melt, quench and vibrations of the glass with PET-MAD, 6 runs (123 atoms): 1,172 to 3,433 s each on 4 vCPUs (AMD EPYC, Intel Xeon).", "r²SCAN relaxation of the glass in our DFT code, 6 runs (123 atoms): 211 to 495 s each on 16 vCPUs (AMD EPYC, Intel Xeon).", "levels of the glass in our DFT code, once with HSE06 and twice with dielectric-dependent PBE0, 6 runs (123 atoms): 395 to 811 s each on 16 vCPUs (AMD EPYC, Intel Xeon).", "melt and quench of the insulator on the channel with PET-MAD, 10 runs (237 atoms): 650 to 1,381 s each on 16 vCPUs (AMD EPYC, Intel Xeon).", "r²SCAN relaxation of the stack in our DFT code, 10 runs (237 atoms): 126 to 229 s each on 16 vCPUs (AMD EPYC, Intel Xeon)."]}